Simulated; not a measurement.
{"formula": "Hf2FePtBi2", "space_group": "I-42d", "property": "effective masses", "method": {"name": "r²SCAN without spin–orbit coupling or phonons, as the bare bands' conductivity masses, averaged over each edge's carriers at 300 K", "program": "The DFT code and BoltzTraP2 26.3.1", "known_error": "We have no test on the edges of a gap that may lie between d levels, whose masses depend strongly on the functional."}, "notes": ["A carrier's mass is the harmonic mean over directions.", "The distance to the next band is the least at one k-point, among the states within 0.1 eV of the edge.", "A density-of-states mass gives the effective density of states at 300 K, and can lie under the conductivity mass where a band isn't parabolic.", "Spin–orbit coupling on its heavy atoms can change the masses markedly.", "Spin–orbit coupling splits a degenerate valence top, and can make the holes' density-of-states mass lighter.", "Coordinates of k are in the reciprocal axes of the conventional cell.", "The remaining notes are on the crystal's structure and ground state.", "r²SCAN puts the magnetic metals Cr, Fe and Co too low in energy beside many of their compounds, so one that has been made can seem unstable, most of all where that element is among its competing phases.", "Without spin–orbit coupling, the gap in r²SCAN of a compound of Pb, Bi or Po can be far wider than the real one, as it is in PbTe and Bi₂Te₃."], "caution": "Some of these results are doubtful; see the notes after them.", "values": {"electron_mass_mₑ": 0.14, "electron_masses_by_direction_mₑ": {"in the ab plane": 0.15, "along c": 0.12}, "electron_density_of_states_mass_mₑ": 0.12, "effective_density_of_conduction_states_at_300_K_per_cm3": 1e+18, "conduction_bottom_at": "Γ", "distance_to_the_next_conduction_band_eV": 0.74, "hole_mass_mₑ": 1.8, "hole_masses_by_direction_mₑ": {"in the ab plane": 1.3, "along c": 5.7}, "hole_density_of_states_mass_mₑ": 5.1, "effective_density_of_valence_states_at_300_K_per_cm3": 2.9e+20, "valence_top_at": "zone-boundary point k = (0.5, 0.5, 0)", "distance_to_the_next_valence_band_eV": 0.0}, "structure": {"cell": {"a": 6.345, "c": 12.552}, "sites": [["Hf", "8d", 0.2452, 0.25, 0.125], ["Fe", "4a", 0, 0, 0], ["Pt", "4b", 0, 0, 0.5], ["Bi", "8d", 0.773, 0.25, 0.125]], "relaxed_in": "r²SCAN", "starting_structure": "a calculated one from the Open Quantum Materials Database"}, "ground_state": {"method": "r²SCAN", "program": "dft", "energy_above_hull_meV_per_atom": 111, "magnetic_order": "none"}, "notes_on_the_results": {"notes": ["Two bands meet at the valence top, to within 5 meV.", "HSE06 puts the valence top at Γ, so the holes' masses may differ from these.", "The gap of these bands, 0.33 eV, is well under HSE06's with spin–orbit coupling, 0.67, but HSE06 can overstate the gaps of such compounds, so either may be the nearer."]}, "run_times": {"this_property": ["r²SCAN single point with band energies, 3 runs (12 atoms, 5×5×5 k-mesh): from 15 s (bands at 1 k-point) to 38 s (bands at 53 k-points) on 4 vCPUs (AMD EPYC), summing to 77 s.", "r²SCAN single point with band energies, 4 runs (12 atoms, 5×5×5 k-mesh): from 29 s (bands at 155 k-points) to 66 s (bands at 320 k-points) on 16 vCPUs (AMD EPYC), summing to 3.3 min.", "BoltzTraP2, band interpolation and Boltzmann transport (12 atoms, 6 bands, 451 irreducible k-points): 14 s on 4 vCPUs (AMD EPYC).", "Together these used 59 vCPU-minutes."]}}